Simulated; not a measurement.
{"formula": "ZnSc2S4", "space_group": "Fd-3m", "property": "point defect", "of": {"defect": "Li on Zn's site"}, "method": {"name": "HSE06 supercell at one k-point, with the atoms held where r²SCAN left them after a search in PBEsol, and corrected for its size", "program": "VASP 6.6.1, with our DFT code for the band gap and the permittivities, and pydefect 0.10.1 for the correction", "known_error": "Only two deep acceptors' levels were checked, which were 0.06 and 0.13 eV deeper than measured."}, "notes": ["Charges from +1 to −1 were calculated, in a supercell of 56 atoms whose images lie 10.5 Å apart. There, at one mean-value k-point, away from Γ, VASP relaxed ten defect structures with PBEsol, and then, with r²SCAN, the best at each charge that the defect held. A relaxation stops, often at its first step in the second functional, once it is predicted to gain under 4 meV more in the first or 8 meV in the second, and that gain is counted. One that runs out of steps may have up to 50 meV left. The size correction (after Kumagai and Oba) uses a static permittivity of 15.4.", "Only the nearest neighbours are listed, so longer bonds may be left out.", "A shallow level's depth isn't the hybrid's own, since the model takes its mass and permittivity from the study in r²SCAN."], "caution": "Some of these results are doubtful; see the notes after them.", "structure": {"origin_choice": 2, "cell": {"a": 10.491}, "sites": [["Zn", "8a", 0.125, 0.125, 0.125], ["Sc", "16d", 0.5, 0.5, 0.5], ["S", "32e", 0.2545, 0.2545, 0.2545]], "relaxed_in": "r²SCAN", "starting_structure": "a calculated one from the Materials Project"}, "values": {"host_band_gap_eV": 1.57, "stable_charges": [0, -1], "transition_levels": [{"charges": "0/-1", "above_valence_band_eV": 0.05, "below_conduction_band_eV": 1.52, "kind": "shallow acceptor"}]}, "ground_state": {"method": "r²SCAN", "program": "our DFT code", "energy_above_hull_meV_per_atom": 3, "magnetic_order": "none"}, "notes_on_the_results": {"notes": ["VASP then ran HSE06 on two of the defect's structures and on the perfect cell, with the atoms held. Those are the states that were stable in r²SCAN or might become so, and the hybrid hasn't tested any other charge. The valence-band top is the perfect cell's highest level, moved by r²SCAN's step from its k-point to the true top, and the gap of 1.6 eV is HSE06's by our DFT code.", "As the Fermi level rises through the gap, the defect's charge goes from 0 to −1. (0/−1) is shallow: no deeper state of its hole was found, and a hydrogen-like model with a calculated band mass of 0.87 free-electron masses binds it by roughly 0.05 eV. No positive state was found to be stable in the gap.", "Counting from the valence-band top, the study from r²SCAN's energies, in the same gap, has (0/−1) shallow, about 0.05 eV from the valence-band top by a hydrogen-like model.", "At a charge of −1, it has 4 S at 2.42 to 2.46 Å, where Zn had 4 S at 2.35 Å.", "In HSE06 some of the charge is in a band at a charge of 0, so that state is left out.", "These further numbers aren't settled. A state at a charge of 0 isn't counted, since some of the charge is in a band. If it is counted, then by HSE06's own states, at 0 and −1, (0/−1) lies 0.08 eV above the valence-band top. The energy of so spread a hole depends on the cell. At its one k-point, the perfect crystal's highest filled level lies 0.16 eV below the valence-band top, and the hole gains up to 0.11 eV by exchange with itself.", "The remaining notes are on the crystal's structure and ground state.", "Learned potentials relaxed some other structures of this formula and put them higher, and DFT didn't calculate them, so one may still be lower.", "At its size, the gap in r²SCAN is typically 20 to 40% too narrow, by our tests, and can be under half the real one."]}, "run_times": {"this_property": ["Our DFT code, r²SCAN single point (14 atoms, 3×3×3 k-mesh): 7 s on 4 vCPUs (AMD EPYC).", "Our DFT code, HSE06 single point (14 atoms, 4×4×4 k-mesh): 33 s on 16 vCPUs (AMD EPYC).", "Our DFT code, r²SCAN single point with band energies (14 atoms, 4×4×4 k-mesh, bands at 4 k-points): 10 s on 4 vCPUs (AMD EPYC).", "Our DFT code, r²SCAN DFPT Γ-point phonons, permittivity and Born charges with their ground state (14 atoms, 5×5×5 k-mesh, further k-points of its own for the field's response): 49 s on 16 vCPUs (AMD EPYC).", "pydefect, finite-size charge corrections, 10 runs: 2 to 3 s each on 4 vCPUs, summing to 25 s.", "Its runs, timed or not, include those on the perfect crystal, and the semilocal search for the defect's structures."]}}